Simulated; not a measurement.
{"material": "amorphous Fe₈₉Hf₁₁", "nominal_atomic_percent": {"Fe": 89.0, "Hf": 11.0}, "how_its_cells_were_made": "The learned potential PET-OMat-S 1.0 cooled 4 melts of about 100 atoms (starting temperature 1600 to 1900 K) at 13 to 44 K/ps, with its pressure corrected to DFT's, to 45% of their starting temperature, and then to 300 K in a few ps. VASP, in r²SCAN at one k-point, with collinear spin from a ferromagnetic start, then relaxed each glass's atoms and volume at 0 K. So fast a quench leaves more disorder than a real glass has, and the composition may really crystallise or unmix.", "cell": "Number 3 of 4. One cell's values scatter about the glass's.", "atoms_in_the_cell": {"Fe": 89, "Hf": 11}, "structure": {"method": "A learned potential's quench, relaxed in r²SCAN by VASP.", "cubic_cell_side_angstrom": 10.92, "positions_angstrom": {"Fe": [[5.8, 7.02, 8.77], [0.68, 6.84, 5.4], [10.05, 4.56, 10.43], [7.18, 10.43, 2.92], [0.59, 4.71, 4.17], [3.52, 8.55, 8.25], [2.51, 1.44, 7.34], [0.16, 0.15, 2.05], [8.89, 1.71, 3.28], [2.13, 6.47, 7.37], [7.23, 9.74, 5.23], [7.19, 7.61, 10.7], [8.22, 10.15, 7.5], [5.23, 3.08, 6.71], [4.25, 10.57, 10.0], [7.38, 7.51, 6.15], [2.47, 0.43, 3.44], [0.22, 0.77, 4.32], [9.28, 4.31, 3.48], [0.71, 5.4, 8.97], [0.2, 4.7, 1.74], [8.66, 8.71, 1.48], [2.8, 5.05, 1.54], [8.1, 7.84, 3.83], [5.43, 4.69, 8.92], [4.4, 0.12, 7.62], [9.3, 5.76, 5.47], [8.82, 1.76, 7.53], [2.8, 3.49, 3.52], [9.68, 8.54, 5.77], [9.13, 3.01, 1.33], [5.39, 8.98, 6.7], [1.54, 4.0, 10.61], [8.12, 7.7, 8.39], [3.89, 1.7, 5.24], [6.19, 9.38, 8.92], [6.41, 1.44, 4.29], [6.53, 10.04, 0.53], [0.39, 2.59, 2.91], [5.51, 5.8, 0.44], [1.05, 6.8, 0.6], [3.08, 7.76, 5.55], [3.99, 3.79, 10.61], [6.51, 0.9, 6.74], [2.01, 6.68, 3.33], [4.34, 6.02, 3.57], [1.02, 9.18, 4.45], [8.89, 2.61, 9.91], [9.72, 7.14, 10.29], [3.5, 7.38, 1.51], [9.87, 0.4, 9.33], [1.07, 7.79, 9.23], [9.32, 4.33, 7.8], [0.55, 4.68, 6.59], [1.16, 8.65, 6.91], [8.49, 9.5, 10.04], [5.5, 7.95, 4.63], [4.89, 3.79, 1.91], [2.27, 0.18, 0.75], [4.53, 1.55, 2.81], [7.32, 5.44, 7.25], [8.91, 0.31, 0.89], [1.58, 9.02, 2.05], [10.89, 9.45, 0.09], [4.76, 1.57, 0.4], [6.88, 1.51, 1.56], [4.27, 10.04, 1.61], [2.69, 5.11, 5.34], [4.87, 2.21, 8.93], [6.86, 5.76, 4.17], [7.1, 3.19, 8.27], [9.52, 9.92, 3.6], [10.2, 9.08, 8.41], [0.27, 1.74, 0.16], [2.66, 1.87, 9.87], [4.91, 10.46, 4.57], [2.51, 2.49, 1.4], [6.58, 3.45, 10.87], [10.15, 2.87, 5.54], [4.89, 8.29, 10.67], [7.77, 5.38, 9.67], [5.08, 3.79, 4.4], [8.65, 0.69, 5.34], [7.07, 3.55, 2.84], [2.56, 8.83, 10.78], [2.74, 10.31, 5.93], [1.59, 2.56, 5.46], [10.28, 6.76, 7.55], [3.47, 8.79, 3.52]], "Hf": [[6.04, 7.95, 2.19], [3.26, 6.29, 9.85], [7.02, 0.86, 9.56], [10.45, 7.24, 2.99], [2.97, 3.92, 7.91], [1.63, 10.5, 9.0], [7.63, 3.41, 5.55], [10.84, 0.11, 6.64], [8.19, 5.7, 1.45], [0.32, 2.61, 8.45], [4.93, 6.0, 6.45]]}}, "density": {"method": "The volume that VASP's r²SCAN gave after the learned potential's quench.", "known_error": "Against 31 measured amorphous metals it was 3% high on average, and its root-mean-square error in a change was 9%.", "g_per_cm3": 8.84}}